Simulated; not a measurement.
{"formula": "CoCr3(PO4)6", "space_group": "P1", "property": "Bader charges", "method": {"name": "r²SCAN+U (U = 2.3 eV on Co and 1 eV on Cr), with Bader's analysis of the density", "program": "our DFT code", "known_error": "In our tests on over 100 crystals, our DFT code's and VASP's mean charges of an element differed by 0.01 e in the median, and by about 0.3 e at most, in perchlorates, where our DFT code's match a calculation with all the electrons."}, "notes": ["Sites are numbered by element in the order of the structure's list, and are given only where an element's atoms differ by 0.05 e or more.", "A Bader charge is not an oxidation state: in a salt it's usually smaller, and in an alloy it also counts how the atoms share the space.", "Our own script averages the atoms' charges, and gives any maximum of the density on a bond between two like atoms of a non-metal or metalloid to those atoms.", "Electrons between the atoms, as in an electride, count as an atom's unless the density has a maximum there.", "The remaining notes are on the crystal's structure and ground state.", "r²SCAN+U can choose the wrong magnetic order, or give one to a crystal that really has none.", "With a U, an order of the d orbitals can distort a crystal far more than it really does."], "caution": "The crystal's structure or ground state is in some doubt; see the notes after the results.", "values": {"mean_charges_e": {"Co": 1.94, "Cr": 2.27, "P": 3.9, "O": -1.34}, "charges_of_unlike_sites_e": {"Cr1": 2.28, "Cr2": 2.29, "Cr3": 2.24, "O1": -1.4, "O2": -1.38, "O3": -1.3, "O4": -1.26, "O5": -1.35, "O6": -1.25, "O7": -1.28, "O8": -1.4, "O9": -1.24, "O10": -1.36, "O11": -1.38, "O12": -1.34, "O13": -1.34, "O14": -1.36, "O15": -1.34, "O16": -1.32, "O17": -1.37, "O18": -1.33, "O19": -1.38, "O20": -1.37, "O21": -1.29, "O22": -1.35, "O23": -1.39, "O24": -1.39}, "mean_basin_volumes_Å3": {"Co": 7.2, "Cr": 6.4, "P": 2.8, "O": 15.1}}, "structure": {"cell": {"a": 8.197, "b": 8.204, "c": 8.567, "alpha": 90.14, "beta": 118.36, "gamma": 119.88}, "sites": [["Co", "1a", 0, 0, 0], ["Cr", "1a", 0.0093, 0.5026, 0.51], ["Cr", "1a", 0.5593, 0.7746, 0.3453], ["Cr", "1a", 0.5721, 0.279, 0.8618], ["P", "1a", 0.0646, 0.8868, 0.6807], ["P", "1a", 0.0668, 0.667, 0.1789], ["P", "1a", 0.5027, 0.6069, 0.6816], ["P", "1a", 0.5063, 0.3911, 0.1766], ["P", "1a", 0.778, 0.1056, 0.1763], ["P", "1a", 0.7898, 0.1715, 0.6803], ["O", "1a", 0.0135, 0.8193, 0.1534], ["O", "1a", 0.0355, 0.8702, 0.8441], ["O", "1a", 0.1079, 0.6365, 0.3691], ["O", "1a", 0.1236, 0.738, 0.6648], ["O", "1a", 0.2578, 0.0908, 0.7107], ["O", "1a", 0.2755, 0.5256, 0.6616], ["O", "1a", 0.2867, 0.7397, 0.1901], ["O", "1a", 0.3297, 0.1908, 0.1617], ["O", "1a", 0.4546, 0.5449, 0.1992], ["O", "1a", 0.473, 0.6314, 0.4953], ["O", "1a", 0.5288, 0.4071, 0.0098], ["O", "1a", 0.56, 0.4537, 0.7208], ["O", "1a", 0.596, 0.1256, 0.0206], ["O", "1a", 0.6181, 0.1513, 0.7197], ["O", "1a", 0.652, 0.9031, 0.1965], ["O", "1a", 0.655, 0.005, 0.4973], ["O", "1a", 0.6677, 0.8015, 0.8374], ["O", "1a", 0.7327, 0.4651, 0.3564], ["O", "1a", 0.8523, 0.8313, 0.4969], ["O", "1a", 0.8892, 0.4675, 0.0243], ["O", "1a", 0.9021, 0.3726, 0.6494], ["O", "1a", 0.9031, 0.2626, 0.3604], ["O", "1a", 0.9503, 0.1289, 0.1382], ["O", "1a", 0.9804, 0.1681, 0.8363]], "relaxed_in": "r²SCAN+U (U = 2.3 eV on Co and 1 eV on Cr)", "starting_structure": "a calculated one from the Alexandria database"}, "ground_state": {"method": "r²SCAN+U", "program": "our DFT code", "energy_above_hull_meV_per_atom": 108, "magnetic_order": "ferromagnetic", "kind_of_order_is_decided_in_this_method": false}, "notes_on_the_results": {"notes": ["The basins leave out 3% of the cell, where the density is under 0.001 electrons per bohr³.", "The remaining notes are on the crystal's structure and ground state.", "The crystal's relaxation began in space group R3 with 34 atoms in the primitive cell, and didn't keep that symmetry.", "The crystal comes out as a metal with its U, which suits insulators: a U favours moments, and an order of charges or orbitals that would open a gap can be missed."]}, "run_times": {"this_property": ["Our DFT code, r²SCAN+U single point with Bader charges (34 atoms, 6×6×6 k-mesh, spin-polarised): 8.2 min on 16 vCPUs (AMD EPYC)."]}}